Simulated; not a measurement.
{"formula": "Ce2Re2Si2C", "space_group": "C2/m", "property": "orbital make-up of the electronic states", "method": {"name": "r²SCAN, with Löwdin's projections of the states", "program": "our DFT code", "known_error": "In our tests on 61 crystals, our DFT code and VASP agreed within 0.05 eV on a centre and 1 point on a share nine times in ten, but another choice of orbitals often changes a share by 10 to 60% of itself, and typically moves a centre by 0.1 eV, or by 0.3 for an early metal's d and 0.7 for a metal's p."}, "notes": ["Our DFT code projects the states on free atoms' orbitals, made orthogonal by Löwdin's method, and our own script averages over energy, so counts and shares are approximate.", "A shell's centre is the mean energy of the middle 80% of its filled states, over all its element's atoms, and its marks are the means around their 10% and 90% points. Its count includes its share of the bonds, so a formally empty shell has one too.", "Energies are from the Fermi level, and states are counted down to −12 eV, or −17 for Ce 5d, Si 3p and C 2p. A shell may have gaps between its marks, so its centre is a mean and needn't be a level. Weight in a distant band can pull a mark far out, and the centre too.", "Densities of states are of both spins, and are converged to about 5%, except beside narrow peaks and in dips. Those at the Fermi level are averaged over about 0.1 eV, so beside a steep edge they take in its tail.", "The rest of the states lies in shells that aren't named, such as most elements' outer s, or in no orbital, as between the atoms. Most metals' empty p shells aren't projected on, so their neighbours' counts and shares take in part of that weight.", "The d shell of Ce is wide enough to take in part of the neighbours' states, so its weight in the filled states and at the Fermi level can be too high.", "These states are calculated without spin–orbit coupling, which would split Ce 4f and Re 5d.", "The remaining notes are on the crystal's structure and ground state.", "r²SCAN leaves the 4f electron of trivalent Ce at the Fermi level, which can make an insulator a metal. A partly filled 4f shell has several states in r²SCAN, and a calculation can end in one that is up to 0.1 eV per atom above the lowest.", "r²SCAN can give a metal moments that are too large, or that the real one lacks, and can choose the wrong order."], "caution": "The crystal's structure or ground state is in some doubt; see the notes after the results.", "values": {"filled_shells": {"Ce 5d": {"electrons_per_atom": 2.3, "centre_eV": -2.64, "lower_mark_eV": null, "upper_mark_eV": -0.4}, "Ce 4f": {"electrons_per_atom": 1.1, "centre_eV": -0.41, "lower_mark_eV": -2.3, "upper_mark_eV": -0.1}, "Re 5d": {"electrons_per_atom": 6.0, "centre_eV": -2.81, "lower_mark_eV": -5.9, "upper_mark_eV": -0.6}, "Si 3p": {"electrons_per_atom": 2.8, "centre_eV": -3.2, "lower_mark_eV": -5.5, "upper_mark_eV": -1.3}, "C 2p": {"electrons_per_atom": 3.0, "centre_eV": -3.95, "lower_mark_eV": -5.4, "upper_mark_eV": -1.9}}, "states_at_the_fermi_level_per_eV_per_atom": 0.73, "mean_states_per_eV_per_atom_in_ranges_from_the_fermi_level": {"−1.5 to 0 eV": 0.76, "−0.3 to 0 eV": 1.06, "0 to 0.3 eV": 0.74, "0 to 1.5 eV": 2.09}, "shares_at_the_fermi_level_percent": {"Ce 4f": 51, "Re 5d": 22, "Ce 5d": 17, "Si 3p": 5, "C 2p": 1, "the rest": 4}, "states_at_the_fermi_level_per_eV_per_atom_of_its_element": {"Ce 5d": 0.43, "Ce 4f": 1.32, "Re 5d": 0.56, "Si 3p": 0.12, "C 2p": 0.06}}, "structure": {"cell": {"a": 11.119, "b": 4.128, "c": 7.14, "beta": 128.87}, "sites": [["Ce", "4i", 0.4301, 0, 0.7], ["Re", "4i", 0.2052, 0, 0.0913], ["Si", "4i", 0.1508, 0, 0.7025], ["C", "2a", 0, 0, 0]], "relaxed_in": "r²SCAN", "starting_structure": "a calculated one from the Materials Project"}, "ground_state": {"method": "r²SCAN", "program": "our DFT code", "energy_above_hull_meV_per_atom": 0, "magnetic_order": "antiferromagnetic", "kind_of_order_is_decided_in_this_method": false}, "notes_on_the_results": {"notes": ["Part of Ce 5d lies far down, among the s bands, which pull its lower mark down to −7.8 eV, so that isn't given as a value.", "Within 1.5 eV of the Fermi level the density of states, per eV and atom and averaged over about 0.1 eV, is highest (5.42) at +1.40 eV. Within 1.5 eV of the Fermi level it is lowest (0.52) at −1.35 eV.", "The remaining notes are on the crystal's structure and ground state.", "The magnetic order is undecided, since the lowest states are too close to rank with confidence."]}, "run_times": {"this_property": ["Our DFT code, r²SCAN single point with density of states (14 atoms, 324 k-points, 1,734-point k-mesh for the density of states, spin-polarised): 3.3 min on 16 vCPUs (Intel Xeon)."]}}